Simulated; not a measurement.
{"material": "β-Al₁.₂₅Ga₀.₇₅O₃/β-Al₁.₅In₀.₂₅Ga₀.₂₅O₃ on β-Al₁.₅In₀.₂₅Ga₀.₂₅O₃(001)", "family": "junctions of β-Ga₂O₃'s alloys", "design": {"substrate": "beta-Al1.5In0.25Ga0.25O3", "face": "001", "first": "beta-Al1.25Ga0.75O3", "second": "beta-Al1.5In0.25Ga0.25O3"}, "junction": "β-Al₁.₂₅Ga₀.₇₅O₃/β-Al₁.₅In₀.₂₅Ga₀.₂₅O₃ on β-Al₁.₅In₀.₂₅Ga₀.₂₅O₃(001)", "structure": "β-gallia", "substrate": "β-Al₁.₅In₀.₂₅Ga₀.₂₅O₃", "face": "(001)", "method": {"program": "dft", "version": "0.2.0 for most permittivities and relaxations of superlattices", "settings": "PAW at 520 eV. Each layer is relaxed in r²SCAN as a strained bulk crystal. Its band edges are those of a dielectric-dependent hybrid, which is PBE0 with its share of exact exchange set once to the inverse of the layer's electronic permittivity in r²SCAN. r²SCAN adds the shifts from a finer k-mesh and from spin–orbit coupling. The potentials at the atoms of an r²SCAN superlattice line up the two layers, whose middles are held while the interfaces relax, and the barriers are the mean of its two interfaces'."}, "check_against_measurements": {"summary": "The barrier for electrons was compared with 10 measured junctions of β-(Al,Ga)₂O₃ on β-Ga₂O₃ (Bhuiyan et al., 2020, 2021 and 2023; Wakabayashi et al., 2018), each a valence offset from photoemission plus measured gaps, with up to 52% Al, which was rounded to eighths. Its mean error was 0.07 eV in a value and 0.12 eV in a change between two junctions, but nine of the ten come from one laboratory and are uncertain by 0.15 to 0.2 eV, and four are on (100), which isn't offered here since its calculated value depends by up to 0.2 eV on where the alloy's cell is cut. The barrier for holes, on which the type of alignment rests, failed its check, and the face's effect, alloys with In or more Al, other substrates and the gaps are unchecked.", "properties": {"barrier for electrons": {"bar": "met", "least_change_taken_as_resolved": "0.2 eV"}}, "failed": {"barrier for holes": "an error in a change of 0.133 eV, against a bar of 0.06 and 0.125 for predicting no change"}}, "warnings": "An alloy is one small ordered cell, the interfaces are undoped, and the atoms don't vibrate. Whether a layer could be grown, or would relax its strain, separate or take another structure, is untested.", "definitions": "The barrier for electrons is the second layer's conduction edge less the first's, and that for holes is the first's valence edge less the second's. Of the four methods, the last is the result, and the only one that the check against measurements speaks of. The substrate only sets the lattice in the plane. Strain is positive under tension, against a lattice that in an alloy is interpolated linearly between calculated ones.", "barriers_from_the_first_layer_into_the_second_eV": {"r²SCAN": {"electrons": -0.247, "holes": 0.035}, "HSE06": {"electrons": -0.285, "holes": 0.023}, "dielectric-dependent hybrid": {"electrons": -0.278, "holes": 0.051}, "that hybrid with spin–orbit coupling": {"electrons": -0.278, "holes": 0.051}}, "calculated_alignment": "between straddling and staggered, as one barrier is under 0.1 eV", "layers": [{"material": "β-Al₁.₂₅Ga₀.₇₅O₃", "is_an_ordered_model_of_an_alloy": true, "strains_along_the_cell_vectors_in_the_plane_percent": [1.05, 1.05], "principal_strains_in_the_plane_percent": [1.05, 1.05], "strain_along_the_growth_percent": -0.66, "mean_bonds_A": {"Al–O": 1.941, "Al–O in tetrahedra": 1.789, "Ga–O in tetrahedra": 1.843}, "electronic_permittivity_r2scan": 3.26, "share_of_exact_exchange": 0.307, "orbitals_of_the_edges_r2scan": {"valence": {"O 2p": 0.98, "Al 3p": 0.006, "Ga 4p": 0.007}, "conduction": {"O 2s": 0.307, "O 2p": 0.063, "Al 3s": 0.24, "Ga 4s": 0.379, "Ga 4p": 0.006}}, "gap_eV": {"r²SCAN": 4.086, "HSE06": 5.223, "dielectric-dependent hybrid": 6.567, "that hybrid with spin–orbit coupling": 6.568}, "structure_before_relaxing_A": {"symbols": ["O", "O", "O", "O", "O", "O", "O", "O", "O", "O", "O", "O", "Al", "Al", "Al", "Al", "Al", "Ga", "Ga", "Ga"], "cell": [[12.101, 0.0, 0.0], [0.0, 2.989, 0.0], [-1.364008, 0.0, 5.487464]], "positions": [[1.846624, 0.0, 0.603621], [7.897124, 1.4945, 0.603621], [5.651546, 0.0, 1.410278], [11.702046, 1.4945, 1.410278], [9.411455, 0.0, 2.398022], [3.360955, 1.4945, 2.398022], [1.325536, 0.0, 3.089442], [7.376036, 1.4945, 3.089442], [5.085446, 0.0, 4.077186], [-0.965054, 1.4945, 4.077186], [8.890368, 0.0, 4.883843], [2.839868, 1.4945, 4.883843], [7.558361, 0.0, 1.723064], [1.507861, 1.4945, 1.723064], [3.17863, 0.0, 3.7644], [9.22913, 1.4945, 3.7644], [10.732288, 0.0, 1.12493], [4.681788, 1.4945, 1.12493], [0.004703, 0.0, 4.362534], [6.055203, 1.4945, 4.362534]]}, "structure_after_relaxing_A": {"symbols": ["O", "O", "O", "O", "O", "O", "O", "O", "O", "O", "O", "O", "Al", "Al", "Al", "Al", "Al", "Ga", "Ga", "Ga"], "cell": [[12.101, 0.0, 0.0], [0.0, 2.989, 0.0], [-1.411261, 0.0, 5.485391]], "positions": [[1.769377, -0.0, 0.646096], [7.865508, 1.4945, 0.630603], [5.719893, 0.0, 1.43609], [11.676758, 1.4945, 1.411921], [9.402047, 0.0, 2.363934], [3.2921, 1.4945, 2.389891], [1.314554, 0.0, 3.082713], [7.411661, 1.4945, 3.098907], [4.98182, -0.0, 4.046291], [-1.055657, 1.4945, 4.048568], [8.931623, 0.0, 4.896608], [2.822321, 1.4945, 4.848276], [7.573615, 0.0, 1.737747], [1.44606, 1.4945, 1.739449], [3.140346, 0.0, 3.735799], [9.215309, 1.4945, 3.765406], [10.740376, -0.0, 1.136455], [4.687158, 1.4945, 1.136388], [-0.048003, -0.0, 4.357627], [6.010525, 1.4945, 4.345137]]}}, {"material": "β-Al₁.₅In₀.₂₅Ga₀.₂₅O₃", "is_an_ordered_model_of_an_alloy": true, "strains_along_the_cell_vectors_in_the_plane_percent": [0.0, 0.0], "principal_strains_in_the_plane_percent": [0.0, 0.0], "strain_along_the_growth_percent": 0.29, "mean_bonds_A": {"In–O": 2.129, "Al–O": 1.949, "Al–O in tetrahedra": 1.779, "Ga–O in tetrahedra": 1.825}, "electronic_permittivity_r2scan": 3.21, "share_of_exact_exchange": 0.312, "orbitals_of_the_edges_r2scan": {"valence": {"O 2p": 0.978, "Al 3p": 0.013}, "conduction": {"O 2s": 0.276, "O 2p": 0.119, "In 5s": 0.22, "Al 3s": 0.196, "Al 3p": 0.02, "Ga 4s": 0.158, "Ga 4p": 0.006}}, "gap_eV": {"r²SCAN": 3.873, "HSE06": 4.961, "dielectric-dependent hybrid": 6.34, "that hybrid with spin–orbit coupling": 6.341}, "structure_before_relaxing_A": {"symbols": ["O", "O", "O", "O", "O", "O", "O", "O", "O", "O", "O", "O", "In", "Al", "Al", "Al", "Al", "Al", "Al", "Ga"], "cell": [[12.101, 0.0, 0.0], [0.0, 2.989, 0.0], [-1.335365, 0.0, 5.560914]], "positions": [[1.849775, 0.0, 0.611701], [7.900275, 1.4945, 0.611701], [5.658907, 0.0, 1.429155], [11.709407, 1.4945, 1.429155], [9.423972, 0.0, 2.430119], [3.373472, 1.4945, 2.430119], [1.341662, 0.0, 3.130794], [7.392162, 1.4945, 3.130794], [5.106728, 0.0, 4.131759], [-0.943772, 1.4945, 4.131759], [8.91586, 0.0, 4.949213], [2.86536, 1.4945, 4.949213], [7.567355, 0.0, 1.746127], [1.516855, 1.4945, 1.746127], [3.198279, 0.0, 3.814787], [9.248779, 1.4945, 3.814787], [10.73816, 0.0, 1.139987], [4.68766, 1.4945, 1.139987], [0.027475, 0.0, 4.420926], [6.077975, 1.4945, 4.420926]]}, "structure_after_relaxing_A": {"symbols": ["O", "O", "O", "O", "O", "O", "O", "O", "O", "O", "O", "O", "In", "Al", "Al", "Al", "Al", "Al", "Al", "Ga"], "cell": [[12.101, 0.0, 0.0], [0.0, 2.989, 0.0], [-1.314261, 0.0, 5.577168]], "positions": [[1.792854, -0.0, 0.624003], [7.976914, 1.4945, 0.45663], [5.424506, -0.0, 1.309339], [11.752637, 1.4945, 1.470615], [9.622158, -0.0, 2.54175], [3.289901, 1.4945, 2.373172], [1.326053, 0.0, 3.155406], [7.511254, 1.4945, 3.326139], [4.991334, 0.0, 4.024933], [-0.821922, 1.4945, 4.210424], [9.1577, 0.0, 5.055268], [2.860533, 1.4945, 4.886291], [7.533451, -0.0, 1.794691], [1.474768, 1.4945, 1.765177], [3.13531, 0.0, 3.745907], [9.426381, 1.4945, 3.930746], [10.841709, -0.0, 1.210328], [4.51138, 1.4945, 1.043922], [0.07608, -0.0, 4.471648], [5.984391, 1.4945, 4.375289]]}}], "superlattice": {"thicknesses_A": {"β-Al₁.₂₅Ga₀.₇₅O₃": 13.7, "β-Al₁.₅In₀.₂₅Ga₀.₂₅O₃": 13.9}, "atoms_held": [1, 4, 7, 10, 13, 16, 19, 21, 23, 25, 26, 28, 31, 34, 37, 39, 41, 44, 46, 48, 51, 53, 54, 56, 58, 60, 63, 66, 69, 72, 75, 78, 80, 82, 85, 88, 91, 93, 95, 98], "structure_before_relaxing_A": {"symbols": ["O", "O", "O", "O", "O", "O", "O", "O", "O", "O", "O", "O", "O", "O", "O", "O", "O", "O", "O", "O", "O", "O", "O", "O", "O", "O", "O", "O", "O", "O", "Al", "Al", "Al", "Al", "Al", "Al", "Al", "Al", "Al", "Al", "Al", "Al", "Al", "Ga", "Ga", "Ga", "Ga", "Ga", "Ga", "Ga", "O", "O", "O", "O", "O", "O", "O", "O", "O", "O", "O", "O", "O", "O", "O", "O", "O", "O", "O", "O", "O", "O", "O", "O", "O", "O", "O", "O", "O", "O", "In", "In", "Al", "Al", "Al", "Al", "Al", "Al", "Al", "Al", "Al", "Al", "Al", "Al", "Al", "Al", "Al", "Ga", "Ga", "Ga"], "cell": [[12.101, 0.0, 0.0], [0.0, 2.989, 0.0], [5.287195, 0.0, 27.656398]], "positions": [[1.769377, 0.0, 0.646096], [12.459116, 0.0, 6.131487], [11.047855, 0.0, 11.616878], [7.865508, 1.4945, 0.630603], [6.454247, 1.4945, 6.115994], [5.042986, 1.4945, 11.601385], [5.719893, 0.0, 1.43609], [4.308632, 0.0, 6.921481], [2.897371, 0.0, 12.406872], [11.676758, 1.4945, 1.411921], [10.265497, 1.4945, 6.897312], [8.854236, 1.4945, 12.382703], [9.402047, 0.0, 2.363934], [7.990786, 0.0, 7.849325], [6.579525, 0.0, 13.334716], [3.2921, 1.4945, 2.389891], [1.880839, 1.4945, 7.875282], [12.570578, 1.4945, 13.360673], [1.314554, 0.0, 3.082713], [12.004293, 0.0, 8.568104], [7.411661, 1.4945, 3.098907], [6.0004, 1.4945, 8.584298], [4.98182, 0.0, 4.046291], [3.570559, 0.0, 9.531682], [11.045343, 1.4945, 4.048568], [9.634082, 1.4945, 9.533959], [8.931623, 0.0, 4.896608], [7.520362, 0.0, 10.381999], [2.822321, 1.4945, 4.848276], [13.51206, 1.4945, 10.333667], [7.573615, 0.0, 1.737747], [6.162354, 0.0, 7.223138], [4.751093, 0.0, 12.708529], [1.44606, 1.4945, 1.739449], [12.135799, 1.4945, 7.22484], [10.724538, 1.4945, 12.710231], [3.140346, 0.0, 3.735799], [13.830085, 0.0, 9.22119], [9.215309, 1.4945, 3.765406], [7.804048, 1.4945, 9.250797], [10.740376, 0.0, 1.136455], [9.329115, 0.0, 6.621846], [7.917854, 0.0, 12.107237], [4.687158, 1.4945, 1.136388], [3.275897, 1.4945, 6.621779], [13.965636, 1.4945, 12.10717], [12.052997, 0.0, 4.357627], [10.641736, 0.0, 9.843018], [6.010525, 1.4945, 4.345137], [4.599264, 1.4945, 9.830528], [9.708571, 0.0, 17.126065], [8.39431, 0.0, 22.703233], [3.791631, 1.4945, 16.958692], [14.57837, 1.4945, 22.53586], [13.340223, 0.0, 17.811401], [12.025962, 0.0, 23.388569], [7.567354, 1.4945, 17.972677], [6.253093, 1.4945, 23.549845], [5.436875, 0.0, 19.043812], [16.223614, 0.0, 24.62098], [11.205618, 1.4945, 18.875234], [9.891357, 1.4945, 24.452402], [10.556031, 0.0, 14.0803], [9.24177, 0.0, 19.657468], [7.927509, 0.0, 25.234636], [4.640232, 1.4945, 14.251033], [15.426971, 1.4945, 19.828201], [14.11271, 1.4945, 25.405369], [14.221312, 0.0, 14.949827], [12.907051, 0.0, 20.526995], [11.59279, 0.0, 26.104163], [8.408056, 1.4945, 15.135318], [7.093795, 1.4945, 20.712486], [5.779534, 1.4945, 26.289654], [6.286678, 0.0, 15.980162], [4.972417, 0.0, 21.55733], [15.759156, 0.0, 27.134498], [12.090511, 1.4945, 15.811185], [10.77625, 1.4945, 21.388353], [9.461989, 1.4945, 26.965521], [15.449168, 0.0, 18.296753], [14.134907, 0.0, 23.873921], [9.390485, 1.4945, 18.267239], [8.076224, 1.4945, 23.844407], [12.365288, 0.0, 14.670801], [11.051027, 0.0, 20.247969], [9.736766, 0.0, 25.825137], [6.555359, 1.4945, 14.85564], [5.241098, 1.4945, 20.432808], [16.027837, 1.4945, 26.009976], [6.656426, 0.0, 17.71239], [5.342165, 0.0, 23.289558], [12.427097, 1.4945, 17.545984], [11.112836, 1.4945, 23.123152], [9.306058, 0.0, 15.396542], [7.991797, 0.0, 20.97371], [6.677536, 0.0, 26.550878], [3.113369, 1.4945, 15.300183], [13.900108, 1.4945, 20.877351], [12.585847, 1.4945, 26.454519]]}, "structure_after_relaxing_A": {"symbols": ["O", "O", "O", "O", "O", "O", "O", "O", "O", "O", "O", "O", "O", "O", "O", "O", "O", "O", "O", "O", "O", "O", "O", "O", "O", "O", "O", "O", "O", "O", "Al", "Al", "Al", "Al", "Al", "Al", "Al", "Al", "Al", "Al", "Al", "Al", "Al", "Ga", "Ga", "Ga", "Ga", "Ga", "Ga", "Ga", "O", "O", "O", "O", "O", "O", "O", "O", "O", "O", "O", "O", "O", "O", "O", "O", "O", "O", "O", "O", "O", "O", "O", "O", "O", "O", "O", "O", "O", "O", "In", "In", "Al", "Al", "Al", "Al", "Al", "Al", "Al", "Al", "Al", "Al", "Al", "Al", "Al", "Al", "Al", "Ga", "Ga", "Ga"], "cell": [[12.101, 0.0, 0.0], [0.0, 2.989, 0.0], [5.287195, 0.0, 27.656398]], "positions": [[1.760175, 0.0, 0.584442], [12.459116, 0.0, 6.131487], [11.03323, -0.0, 11.644569], [7.837109, 1.4945, 0.650239], [6.454247, 1.4945, 6.115994], [5.078152, 1.4945, 11.612242], [5.706002, 0.0, 1.400034], [4.308632, 0.0, 6.921481], [2.920483, 0.0, 12.425871], [11.690151, 1.4945, 1.448293], [10.265497, 1.4945, 6.897312], [8.857143, 1.4945, 12.392593], [9.397576, -0.0, 2.36732], [7.990786, 0.0, 7.849325], [6.636091, 0.0, 13.385367], [3.289841, 1.4945, 2.365551], [1.880839, 1.4945, 7.875282], [12.562167, 1.4945, 13.374467], [1.319558, 0.0, 3.072834], [12.004293, 0.0, 8.568104], [7.407273, 1.4945, 3.102395], [6.0004, 1.4945, 8.584298], [4.982847, 0.0, 4.032051], [3.570559, 0.0, 9.531682], [11.041971, 1.4945, 4.057059], [9.634082, 1.4945, 9.533959], [8.931623, 0.0, 4.896608], [7.524604, -0.0, 10.387789], [2.822321, 1.4945, 4.848276], [13.518797, 1.4945, 10.343993], [7.56066, -0.0, 1.756722], [6.162354, 0.0, 7.223138], [4.800288, 0.0, 12.735256], [1.457321, 1.4945, 1.703639], [12.135799, 1.4945, 7.22484], [10.711421, 1.4945, 12.74986], [3.133758, -0.0, 3.728589], [13.830085, 0.0, 9.22119], [9.216883, 1.4945, 3.771151], [7.804048, 1.4945, 9.250797], [10.76498, -0.0, 1.170122], [9.329115, 0.0, 6.621846], [7.933554, 0.0, 12.114494], [4.667641, 1.4945, 1.095347], [3.275897, 1.4945, 6.621779], [13.97053, 1.4945, 12.122818], [12.052997, 0.0, 4.357627], [10.643019, -0.0, 9.862366], [6.010525, 1.4945, 4.345137], [4.603027, 1.4945, 9.843431], [9.681858, -0.0, 17.11788], [8.39431, 0.0, 22.703233], [3.818737, 1.4945, 16.942758], [14.57837, 1.4945, 22.53586], [13.340223, 0.0, 17.811401], [12.019663, -0.0, 23.387063], [7.567354, 1.4945, 17.972677], [6.256445, 1.4945, 23.556705], [5.436875, 0.0, 19.043812], [16.209491, -0.0, 24.604986], [11.205618, 1.4945, 18.875234], [9.904667, 1.4945, 24.460913], [10.559249, -0.0, 14.115557], [9.24177, 0.0, 19.657468], [7.946764, 0.0, 25.24077], [4.652841, 1.4945, 14.082316], [15.426971, 1.4945, 19.828201], [14.101219, 1.4945, 25.434492], [14.247712, -0.0, 15.011361], [12.907051, 0.0, 20.526995], [11.644023, 0.0, 26.137587], [8.362606, 1.4945, 15.095048], [7.093795, 1.4945, 20.712486], [5.759763, 1.4945, 26.264138], [6.256183, -0.0, 15.946781], [4.972417, 0.0, 21.55733], [15.717434, -0.0, 27.099033], [12.07906, 1.4945, 15.843181], [10.77625, 1.4945, 21.388353], [9.519925, 1.4945, 26.964179], [15.449168, 0.0, 18.296753], [14.111279, -0.0, 23.884473], [9.390485, 1.4945, 18.267239], [8.084114, 1.4945, 23.848141], [12.394136, -0.0, 14.730135], [11.051027, 0.0, 20.247969], [9.781929, 0.0, 25.828421], [6.493456, 1.4945, 14.804889], [5.241098, 1.4945, 20.432808], [16.009847, 1.4945, 25.980505], [6.646366, 0.0, 17.69314], [5.342165, 0.0, 23.289558], [12.437661, 1.4945, 17.560719], [11.112836, 1.4945, 23.123152], [9.268096, -0.0, 15.392905], [7.991797, 0.0, 20.97371], [6.66381, 0.0, 26.5178], [3.191228, 1.4945, 15.244423], [13.900108, 1.4945, 20.877351], [12.621546, 1.4945, 26.567568]]}}, "run_times": ["r²SCAN relaxation of a strained layer in the DFT code, 2 runs (20 atoms): 23 to 25 s each on 16 vCPUs (AMD EPYC).", "r²SCAN bands and permittivity of a strained layer in the DFT code, 2 runs (20 atoms): 102 to 146 s each on 16 vCPUs (Intel Xeon).", "r²SCAN, HSE06, dielectric-dependent hybrid and spin–orbit levels of a strained layer in the DFT code, 2 runs (20 atoms): 66 to 78 s each on 16 vCPUs (AMD EPYC).", "r²SCAN relaxation of the superlattice (100 atoms): 44 s on 16 vCPUs (AMD EPYC)."]}